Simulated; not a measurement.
{"formula": "KPb2Cl5", "space_group": "P2_1/c", "property": "effective masses", "method": {"name": "r²SCAN+rVV10 without spin–orbit coupling or phonons, as the bare bands' conductivity masses, averaged over each edge's carriers at 300 K", "program": "The DFT code and BoltzTraP2 26.3.1", "known_error": "Without spin–orbit coupling, masses in compounds of Tl, Pb, Bi, Po or At can be far off, and in our tests on two lead chalcogenides were about four times the measured ones or more."}, "notes": ["A carrier's mass is the harmonic mean over directions.", "The distance to the next band is the least at one k-point, among the states within 0.1 eV of the edge.", "Spin–orbit coupling on its heavy atoms can change the masses markedly.", "Coordinates of k are in the reciprocal axes of the conventional cell.", "The remaining notes are on the crystal's structure and ground state.", "Without spin–orbit coupling, the gap in r²SCAN+rVV10 of a halide of Tl or Pb is typically about 10% too narrow.", "With spin–orbit coupling a gap in r²SCAN+rVV10 is usually too narrow, so it needn't be nearer the real one than the gap without."], "caution": "The crystal's structure or ground state is in some doubt; see the notes after the results.", "values": {"electron_mass_mₑ": 1.6, "electron_masses_by_direction_mₑ": {"along b": 1.2, "at 19° from a": 1.6, "at 19° from the normal to the ab plane": 2.2}, "electron_density_of_states_mass_mₑ": 3.3, "effective_density_of_conduction_states_at_300_K_per_cm3": 1.5e+20, "conduction_bottom_at": "near k = (0.06, 0.39, 0.33)", "distance_to_the_next_conduction_band_eV": 0.0, "hole_mass_mₑ": 2.3, "hole_masses_by_direction_mₑ": {"at 13° from the normal to the ab plane": 1.4, "along b": 2.9, "at 13° from a": 4.2}, "hole_density_of_states_mass_mₑ": 3.2, "effective_density_of_valence_states_at_300_K_per_cm3": 1.4e+20, "valence_top_at": "Γ", "distance_to_the_next_valence_band_eV": 0.05}, "structure": {"cell": {"a": 8.811, "b": 7.871, "c": 12.409, "beta": 89.99}, "sites": [["K", "4e", 0.0089, 0.0514, 0.3302], ["Pb", "4e", 0.2449, 0.5689, 0.4931], ["Pb", "4e", 0.4934, 0.5123, 0.1752], ["Cl", "4e", 0.0422, 0.1787, 0.0843], ["Cl", "4e", 0.2638, 0.689, 0.7222], ["Cl", "4e", 0.2701, 0.1558, 0.8112], ["Cl", "4e", 0.2747, 0.5386, 0.9988], ["Cl", "4e", 0.4571, 0.1671, 0.0978]], "relaxed_in": "r²SCAN+rVV10", "starting_structure": "a calculated one from the Materials Project"}, "ground_state": {"method": "r²SCAN+rVV10", "program": "dft", "energy_above_hull_meV_per_atom": 0, "magnetic_order": "none"}, "notes_on_the_results": {"notes": ["The remaining notes are on the crystal's structure and ground state.", "The ground state's band edges weren't searched for again with spin–orbit coupling, so its gap with that may be too wide."]}, "run_times": {"this_property": ["r²SCAN+rVV10 single point with band energies, 7 runs (32 atoms, 18 k-points): from 7 s (bands at 2 k-points) to 1.7 min (bands at 320 k-points) on 16 vCPUs (AMD EPYC), summing to 6.8 min.", "BoltzTraP2, band interpolation and Boltzmann transport (32 atoms, 9 bands, 683 irreducible k-points): 16 s on 4 vCPUs (AMD EPYC).", "Together these used 1.8 vCPU-hours."]}}